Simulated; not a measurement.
{"formula": "Pb6LaO7Cl", "space_group": "C2/m", "property": "one free layer's structure and bands, and the energy to peel it off the crystal", "method": {"name": "r²SCAN+rVV10, with HSE06 for the gap that is marked so", "program": "dft", "known_error": "In our tests its exfoliation energies lay within the wide scatter of measurements for three crystals and 35% under the one measurement for a fourth, the gaps of 11 monolayers were on average a fifth narrower than tunnelling spectra give on a substrate (which itself narrows them), and the ionisation energies of three dichalcogenides were within 0.15 eV of the usual values on a substrate, so that with the narrow gaps their affinities came out 0.4 to 0.6 eV too large, while wide-gap BN's ionisation energy was 1.5 eV too small. Those tests were all without HSE06."}, "notes": ["The layer's other figures leave out spin–orbit coupling.", "The layer was relaxed with about 14 Å of vacuum between its images, keeping its symmetry, and wasn't tested for distortions or unstable vibrations. Its cell is converged to about 0.3% by its stress, with any steps made between relaxations in fixed cells.", "The space group and the ground state are the bulk crystal's, as are the sizes of the errors in the later notes, though their warnings about the method hold for the layer too.", "The remaining notes are on the crystal's structure and ground state.", "The gap in r²SCAN+rVV10 is typically 20 to 30% too narrow, by our tests."], "caution": "Some of these results are doubtful; see the notes after them.", "structure": {"free_layer": {"layer_group_in_its_standard_setting": "cmme", "cell": {"a": 8.07, "b": 9.982, "gamma": 113.84}, "columns": ["element", "x", "y", "height_Å"], "atoms": [["Pb", 0.0141, 0.5, -3.743], ["Pb", 0.4859, 0.5, -3.743], ["Pb", 0.6225, 0.245, -2.15], ["Pb", 0.8775, 0.755, -2.15], ["Pb", 0.0961, 0.1921, -1.666], ["Pb", 0.4039, 0.8079, -1.666], ["Pb", 0.5961, 0.1921, 1.666], ["Pb", 0.9039, 0.8079, 1.666], ["Pb", 0.1225, 0.245, 2.15], ["Pb", 0.3775, 0.755, 2.15], ["Pb", 0.5141, 0.5, 3.743], ["Pb", 0.9859, 0.5, 3.743], ["La", 0.0, 0.5, 0.0], ["La", 0.5, 0.5, 0.0], ["O", 0.75, 0.5, -3.115], ["O", 0.1091, 0.6586, -2.134], ["O", 0.3909, 0.3414, -2.134], ["O", 0.5495, 0.6586, -2.134], ["O", 0.9505, 0.3414, -2.134], ["O", 0.668, 0.336, -0.148], ["O", 0.832, 0.664, -0.148], ["O", 0.168, 0.336, 0.148], ["O", 0.332, 0.664, 0.148], ["O", 0.0495, 0.6586, 2.134], ["O", 0.4505, 0.3414, 2.134], ["O", 0.6091, 0.6586, 2.134], ["O", 0.8909, 0.3414, 2.134], ["O", 0.25, 0.5, 3.115], ["Cl", 0.25, 0.0, 0.0], ["Cl", 0.75, 0.0, 0.0]], "relaxed_in": "r²SCAN+rVV10"}, "bulk_crystal": {"cell": {"a": 18.389, "b": 8.098, "c": 9.378, "beta": 118.43}, "sites": [["Pb", "4i", 0.0487, 0, 0.8219], ["Pb", "4i", 0.2013, 0, 0.2811], ["Pb", "4i", 0.3443, 0, 0.78], ["Pb", "4i", 0.4426, 0, 0.2402], ["Pb", "8j", 0.1275, 0.236, 0.5466], ["La", "4e", 0.25, 0.25, 0], ["O", "4i", 0.1774, 0, 0.0314], ["O", "4i", 0.3326, 0, 0.0062], ["O", "4i", 0.3479, 0, 0.3746], ["O", "8j", 0.1048, 0.2206, 0.7538], ["O", "8j", 0.2427, 0.2821, 0.27], ["Cl", "4g", 0, 0.274, 0]], "relaxed_in": "r²SCAN+rVV10", "starting_structure": "a measured one from the Crystallography Open Database"}}, "values": {"exfoliation_energy_meV_per_Å2": 22.1, "exfoliation_energy_meV_per_atom": 55, "layer_band_gap_eV": 2.66, "layer_gap_is_direct": true, "layer_valence_top_at": "Γ", "layer_conduction_bottom_at": "Γ", "layer_band_gap_hse06_eV": 3.22, "layer_band_gap_with_spin_orbit_eV": 2.56, "layer_ionisation_energy_eV": 4.62, "layer_electron_affinity_eV": 1.96, "layer_magnetic_order": "none", "layer_thickness_between_outermost_nuclei_Å": 7.49, "layer_strain_when_freed_percent": {"least": -0.7, "greatest": -0.3}, "layer_spacing_in_the_crystal_Å": 8.25, "shortest_contact_between_layers_Å": 3.83}, "ground_state": {"method": "r²SCAN+rVV10", "program": "dft", "energy_above_hull_meV_per_atom": 3, "magnetic_order": "none"}, "notes_on_the_results": {"notes": ["Where the edges lie is less sure than the gap, since other valleys may come close.", "In HSE06, by the DFT code, at the same positions and without spin–orbit coupling, the layer's gap is 3.22 eV, direct or nearly so. The crystal's gap in HSE06 is 2.97 eV.", "In the DFT code's r²SCAN+rVV10, the layer's gap is 2.56 eV with spin–orbit coupling and 2.66 eV without. The edges weren't searched for, so the gap with it may be narrower.", "The shortest contact between the crystal's layers is Pb–O, which may be partly a chemical bond, unlike those in the van der Waals crystals of our tests."]}, "run_times": {"this_property": ["r²SCAN+rVV10 single point, 11 runs (30 atoms): from 10 s to 18 s (both of those: 36 k-points) on 16 vCPUs (AMD EPYC), summing to 2.6 min.", "r²SCAN+rVV10 single point, 2 runs (30 atoms, 9 k-points, cell with vacuum): 31 to 33 s each on 4 vCPUs (AMD EPYC).", "r²SCAN+rVV10 relaxation in a fixed cell, 4 runs (30 atoms, 9 k-points, cell with vacuum): from 22 s (6 steps) to 29 s (8 steps) on 16 vCPUs (AMD EPYC), summing to 1.7 min.", "r²SCAN+rVV10 single point with band energies, 4 runs (30 atoms, 9 k-points, cell with vacuum): from 21 s (bands at 8 k-points) to 42 s (bands at 30 k-points) on 16 vCPUs (AMD EPYC), summing to 2.1 min.", "HSE06 single point with band energies, 2 runs (30 atoms): 29 s (16 k-points, bands at 3 k-points) and 30 s (4 k-points, bands at 1 k-point, cell with vacuum) on 32 vCPUs (AMD EPYC).", "r²SCAN+rVV10+SOC single point with band energies (30 atoms, 9 k-points, bands at 10 k-points, cell with vacuum): 63 s on 16 vCPUs (AMD EPYC).", "Together these used 2.6 vCPU-hours."]}}